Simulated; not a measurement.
{"material": "amorphous Si₆₆B₃₄ oxide", "nominal_atomic_percent": {"B": 12.01, "O": 64.66, "Si": 23.32}, "how_its_cells_were_made": "The learned potential PET-MAD-S 1.6 cooled 6 melts of about 100 atoms (starting temperature 4200 to 4500 K) at 120 K/ps, with its pressure corrected to DFT's, to 45% of their starting temperature, and then to 300 K in a few ps. VASP, in r²SCAN+rVV10 without spin, then relaxed each glass's atoms and volume at 0 K. Springs kept the hot anions from pairing. So fast a quench leaves more disorder than a real glass has, and the composition may really crystallise or unmix.", "cell": "Number 2 of 6. One cell's values scatter about the glass's.", "atoms_in_the_cell": {"B": 12, "O": 64, "Si": 23}, "structure": {"method": "A learned potential's quench, last relaxed in r²SCAN+rVV10 by our DFT code.", "cubic_cell_side_angstrom": 11.375, "positions_angstrom": {"B": [[0.36, 5.41, 1.9], [0.87, 10.95, 10.38], [3.19, 9.28, 1.59], [11.33, 8.95, 0.12], [0.73, 7.62, 6.94], [2.32, 8.37, 8.68], [7.96, 1.1, 3.88], [10.89, 6.39, 8.63], [2.52, 5.16, 2.99], [3.42, 6.78, 1.26], [6.33, 5.03, 0.35], [2.69, 11.31, 6.18]], "O": [[0.39, 6.45, 7.57], [1.33, 4.68, 2.52], [9.54, 1.45, 10.25], [0.32, 1.33, 3.6], [2.76, 10.12, 2.58], [6.14, 9.75, 8.32], [6.94, 7.61, 3.76], [9.97, 7.38, 8.79], [6.01, 8.88, 5.89], [7.74, 7.82, 7.56], [9.15, 1.2, 3.23], [0.31, 0.44, 11.25], [8.51, 9.53, 9.42], [10.91, 5.33, 9.49], [9.06, 7.69, 2.22], [2.88, 5.04, 4.3], [9.21, 8.53, 4.68], [3.24, 9.31, 8.99], [7.3, 0.54, 9.31], [5.24, 0.6, 1.04], [11.08, 4.98, 0.78], [7.27, 5.56, 10.84], [4.49, 7.14, 4.63], [5.42, 2.82, 2.42], [3.21, 10.46, 5.24], [10.53, 2.2, 1.3], [5.04, 9.49, 3.57], [1.69, 0.02, 9.4], [4.3, 0.69, 3.49], [6.21, 4.88, 8.35], [8.76, 1.94, 7.7], [9.79, 9.44, 7.11], [3.42, 5.7, 2.09], [2.92, 7.95, 1.76], [0.08, 6.66, 2.39], [3.87, 6.64, 11.35], [4.37, 5.21, 6.45], [7.7, 3.75, 3.32], [3.33, 0.07, 7.39], [8.95, 5.91, 4.21], [10.5, 1.56, 5.89], [7.9, 1.3, 5.25], [1.66, 8.48, 7.48], [4.26, 0.11, 9.96], [3.89, 9.72, 0.51], [11.25, 9.26, 1.48], [0.58, 9.61, 10.49], [0.13, 7.99, 5.77], [5.19, 7.29, 7.83], [3.77, 5.41, 8.98], [6.31, 10.11, 10.91], [10.73, 7.7, 11.34], [0.24, 3.02, 10.45], [2.09, 7.33, 9.52], [10.97, 10.5, 4.97], [5.57, 4.11, 11.0], [8.9, 3.69, 5.69], [1.55, 0.64, 5.91], [1.87, 5.06, 10.75], [6.87, 0.73, 3.16], [6.28, 5.24, 1.69], [7.67, 3.15, 9.68], [5.52, 4.78, 4.18], [10.25, 3.62, 3.46]], "Si": [[10.44, 2.1, 2.89], [4.91, 10.84, 11.31], [10.54, 7.75, 1.61], [8.54, 7.42, 3.74], [10.38, 9.14, 5.62], [3.16, 10.93, 8.9], [0.17, 0.64, 5.08], [6.2, 4.14, 2.88], [5.47, 1.21, 2.51], [4.3, 5.56, 4.88], [0.32, 4.61, 10.69], [7.09, 10.33, 9.51], [3.8, 10.55, 3.75], [2.92, 6.11, 10.15], [10.84, 1.8, 11.15], [6.25, 8.44, 7.4], [4.9, 5.71, 7.88], [9.01, 2.12, 6.14], [8.96, 4.29, 4.18], [5.63, 8.27, 4.45], [6.7, 4.39, 9.81], [8.34, 1.76, 9.23], [9.03, 8.54, 8.23]]}}, "density": {"method": "The volume that VASP's r²SCAN+rVV10 gave after the learned potential's quench.", "known_error": "It was 4% from the measured density (root mean square) in 45 oxide glasses and dense films.", "g_per_cm3": 2.03}, "thermal_conductivity": {"method": "Calculated by the harmonic theory of Allen and Feldman, in r²SCAN+rVV10 without spin, by our plane-wave PAW DFT code. That relaxed the cell's atoms again at its volume, to 0.003 eV/Å, and found its force constants by perturbation theory, at 500 eV and Γ. They were interpolated to 4×4×4 wavevectors, with the long-ranged forces of the Born charges. A mode's diffusivity sums its couplings to the others by the heat flux, and we gave that sum's delta function a Gaussian's standard deviation of 1.7 meV, which is four spacings of the lower half of the modes. The modes have Bose–Einstein statistics, and the structure is frozen at every temperature. Anharmonicity, the long free paths of sound waves, any electrons' heat and a film's interfaces are left out.", "known_error": "It usually reads low, and it failed its check on films. For about 55 bulk oxide glasses at room temperature, it gave a median 0.8 of the measured value, and 0.65 to 1.1 for eight in ten. About a quarter of those were measured as diffusivities, which we multiplied by our own heat capacities. For 19 oxide and nitride films the median was 0.8 too, but that range was 0.5 to 1.6, and it predicted the changes between one laboratory's films no better than assuming none. In–Zn and In–Ga–Zn oxides read 0.45 to 0.75, and no oxide of Hf or Zr could be checked. Other temperatures are nearly unchecked, and the cold values can be much lower still, as Si₃N₄'s was at 100 K.", "cautions": ["Some of these results are doubtful; see the notes after them."], "at_300_k_w_per_m_k": 0.811, "along_x_y_and_z_at_300_k_w_per_m_k": [0.56, 0.753, 1.12], "by_temperature_w_per_m_k": {"100 K": 0.424, "150 K": 0.57, "200 K": 0.675, "250 K": 0.752, "300 K": 0.811, "400 K": 0.894, "500 K": 0.949, "600 K": 0.986}, "notes_on_the_results": {"cautions": ["In this cell, some interpolated modes away from Γ are imaginary, and are left out."]}}, "dielectric_response": {"method": "Perturbation theory in r²SCAN+rVV10 by our DFT code, on a shifted 2×2×2 mesh, with the ions' part from the harmonic modes at Γ. One soft mode can dominate that part in a cell.", "known_error": "These weren't themselves checked against measurements. In 356 oxide cells both constants were a median 2% above those of a method in VASP, whose static constant erred by about 25% against measured oxides. That one was 1.6 to 1.8 times too high for five of nine films with much La or Zr, and only 0.4 to 0.6 of the four highest measured constants, those of Nb₂O₅, SrTa₂O₆, LaLuO₃ and a bismuth borate.", "electronic_dielectric_constant": 2.08, "static_dielectric_constant": 3.47, "mean_born_charges_e": {"B": 2.13, "O": -1.55, "Si": 3.22}}, "run_times": ["r²SCAN+rVV10 relaxation, perturbation theory with a field and Allen–Feldman sums in our DFT code (99 atoms): 422 s on 16 vCPUs (AMD EPYC)."]}